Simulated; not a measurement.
{"series": "Cs through openings in monolayer InSe", "what_changes": "the opening", "about": "These values are gathered from the members' own records, and the series may have further members that aren't given here. A pair of members is compared in the methods that have both. The methods disagree on it if two put it in opposite orders, each by more than any stated margin, and it's otherwise too close to tell if one is within that margin. Signs are counted likewise. A percentage is null where the mean size is within the margin. Agreement between methods doesn't show that they're right.", "quantities": [{"quantity": "the barrier for one neutral atom to pass through, from where it lands on the upper face (0 where it falls into the opening; a low one can hide a deep trap, as it leaves out the energy to get away), in eV", "methods_and_checks": ["Plane-wave PAW DFT in our DFT code, on a neutral, free-standing sheet. r²SCAN+rVV10 (in TaS₂ and NbS₂, rev-vdW-DF2) relaxed the minima and paths, which the learned potential PET-MAD-S 1.6 proposed, and the other functionals are single points at its structures. The barriers are unchecked, as we found no measured one for a metal's passage through a known opening. Against related measurements, mostly on supported sheets or bulk crystals, r²SCAN+rVV10 missed two of our marks. Taking a top under the free atom's energy plus 0.3 eV as passable, it gave 4 of 5 reported outcomes (3 of them inferred with DFT's help), but not the only one that was blocked, Au at bilayer silica. For K on graphene it gave a binding 46% (0.46 eV) stronger, and a height just over 7% lower, than those on graphite, against marks of 25% and 7%. It met our marks on 6 bond lengths in graphene's holes (1.2% off on average; 4 are EXAFS fits of N-doped carbon powders) and on adatoms' sites and magnetism (5 of 6 right, but not Co's site). The search can miss a lower path or minimum. A second one, with other random starts and twice the effort, moved 5 of 58 random cases' barriers by over 0.1 eV: one down by 0.4 eV (53%), and four up by 8 to 14%. Another learned potential led DFT to a barrier over 0.1 eV lower in 2 of 27 (by 4 to 5%), and to such a deeper minimum in 1 of 28 (by 7% of its binding). Cells about twice as large moved 10 barriers by 0.05 eV on average (1.5% of their mean, but 45% of the smallest), and their binding energies by up to 7%, though the cases that depend most on the k-mesh weren't among them. In 4 cases VASP, on the same structures, differed by up to 0.02 eV in the barrier (at most 8%) and up to 0.13 eV in the binding energy (29% of that one)."], "members": [{"member": "no defect", "note": "The finer k-mesh moved r²SCAN+rVV10's binding energy from 2.16 to 1.88 eV, so it probably depends on the cell's size too. On that mesh the guest leaves a band partly filled, which at this coverage costs an energy that a lone atom wouldn't pay.", "r²SCAN+rVV10": 3.16, "HSE06+rVV10": 2.99, "rev-vdW-DF2": 3.0, "RPBE": 2.94}, {"member": "one Se vacancy in the upper face", "note": "The finer k-mesh moved r²SCAN+rVV10's barrier from 3.24 to 3.53 eV, so it probably depends on the cell's size too.", "r²SCAN+rVV10": 3.53, "HSE06+rVV10": 3.32, "rev-vdW-DF2": 2.99, "RPBE": 3.01}], "agreement": {"margin": 0.1, "all methods": {"on_each_member's_sign": {"agree": 2, "disagree": 0}, "on_each_pair's_order": {"agree": 0, "disagree": 0, "too_close_to_tell": 1}}, "HSE06+rVV10 against r²SCAN+rVV10": {"on_each_member's_sign": {"agree": 2, "disagree": 0}, "on_each_pair's_order": {"agree": 1, "disagree": 0}, "mean_difference": -0.19, "mean_absolute_difference_as_percent_of_the_mean_size": 5.7, "mean_absolute_difference_in_changes_between_members_as_percent_of_their_mean_size": 10.8}, "rev-vdW-DF2 against r²SCAN+rVV10": {"on_each_member's_sign": {"agree": 2, "disagree": 0}, "on_each_pair's_order": {"agree": 0, "disagree": 0, "too_close_to_tell": 1}, "mean_difference": -0.35, "mean_absolute_difference_as_percent_of_the_mean_size": 10.5, "mean_absolute_difference_in_changes_between_members_as_percent_of_their_mean_size": 102.7}, "RPBE against r²SCAN+rVV10": {"on_each_member's_sign": {"agree": 2, "disagree": 0}, "on_each_pair's_order": {"agree": 0, "disagree": 0, "too_close_to_tell": 1}, "mean_difference": -0.37, "mean_absolute_difference_as_percent_of_the_mean_size": 11.1, "mean_absolute_difference_in_changes_between_members_as_percent_of_their_mean_size": 81.1}}}, {"quantity": "the atom's binding energy in the deepest minimum that was found at the opening with the sheet's atoms in their places, from the free atom (positive where it binds), in eV", "methods_and_checks": ["Plane-wave PAW DFT in our DFT code, on a neutral, free-standing sheet. r²SCAN+rVV10 (in TaS₂ and NbS₂, rev-vdW-DF2) relaxed the minima and paths, which the learned potential PET-MAD-S 1.6 proposed, and the other functionals are single points at its structures. The barriers are unchecked, as we found no measured one for a metal's passage through a known opening. Against related measurements, mostly on supported sheets or bulk crystals, r²SCAN+rVV10 missed two of our marks. Taking a top under the free atom's energy plus 0.3 eV as passable, it gave 4 of 5 reported outcomes (3 of them inferred with DFT's help), but not the only one that was blocked, Au at bilayer silica. For K on graphene it gave a binding 46% (0.46 eV) stronger, and a height just over 7% lower, than those on graphite, against marks of 25% and 7%. It met our marks on 6 bond lengths in graphene's holes (1.2% off on average; 4 are EXAFS fits of N-doped carbon powders) and on adatoms' sites and magnetism (5 of 6 right, but not Co's site). The search can miss a lower path or minimum. A second one, with other random starts and twice the effort, moved 5 of 58 random cases' barriers by over 0.1 eV: one down by 0.4 eV (53%), and four up by 8 to 14%. Another learned potential led DFT to a barrier over 0.1 eV lower in 2 of 27 (by 4 to 5%), and to such a deeper minimum in 1 of 28 (by 7% of its binding). Cells about twice as large moved 10 barriers by 0.05 eV on average (1.5% of their mean, but 45% of the smallest), and their binding energies by up to 7%, though the cases that depend most on the k-mesh weren't among them. In 4 cases VASP, on the same structures, differed by up to 0.02 eV in the barrier (at most 8%) and up to 0.13 eV in the binding energy (29% of that one)."], "members": [{"member": "no defect", "note": "The finer k-mesh moved r²SCAN+rVV10's binding energy from 2.16 to 1.88 eV, so it probably depends on the cell's size too. On that mesh the guest leaves a band partly filled, which at this coverage costs an energy that a lone atom wouldn't pay.", "r²SCAN+rVV10": 1.88, "HSE06+rVV10": 1.81, "rev-vdW-DF2": 1.91, "RPBE": 1.41}, {"member": "one Se vacancy in the upper face", "note": "The finer k-mesh moved r²SCAN+rVV10's barrier from 3.24 to 3.53 eV, so it probably depends on the cell's size too.", "r²SCAN+rVV10": 2.71, "HSE06+rVV10": 2.61, "rev-vdW-DF2": 2.42, "RPBE": 2.02}], "agreement": {"margin": 0.1, "all methods": {"on_each_member's_sign": {"agree": 2, "disagree": 0}, "on_each_pair's_order": {"agree": 1, "disagree": 0}}, "HSE06+rVV10 against r²SCAN+rVV10": {"on_each_member's_sign": {"agree": 2, "disagree": 0}, "on_each_pair's_order": {"agree": 1, "disagree": 0}, "mean_difference": -0.085, "mean_absolute_difference_as_percent_of_the_mean_size": 3.7, "mean_absolute_difference_in_changes_between_members_as_percent_of_their_mean_size": 3.6}, "rev-vdW-DF2 against r²SCAN+rVV10": {"on_each_member's_sign": {"agree": 2, "disagree": 0}, "on_each_pair's_order": {"agree": 1, "disagree": 0}, "mean_difference": -0.13, "mean_absolute_difference_as_percent_of_the_mean_size": 7.0, "mean_absolute_difference_in_changes_between_members_as_percent_of_their_mean_size": 38.6}, "RPBE against r²SCAN+rVV10": {"on_each_member's_sign": {"agree": 2, "disagree": 0}, "on_each_pair's_order": {"agree": 1, "disagree": 0}, "mean_difference": -0.58, "mean_absolute_difference_as_percent_of_the_mean_size": 25.3, "mean_absolute_difference_in_changes_between_members_as_percent_of_their_mean_size": 26.5}}}]}